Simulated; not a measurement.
{"formula": "Fe6CoRh", "space_group": "Cmmm", "property": "relaxed structure and formation energy", "method": {"name": "r²SCAN", "program": "dft", "known_error": "On magnetic metals in our tests, it missed measured formation enthalpies by 0.08 eV per atom and volumes by 2% on average. Its competing phases and elements may have used any of our builds. Put on one zero, their energies agreed within 0.13 meV per atom in nine of ten, but about one magnetic run in fifty ended in another state."}, "notes": ["A learned potential took the relaxation's first steps, and DFT finished it. No distortion of lower symmetry was looked for, except any that an order of spins or orbitals brings, so the crystal may be unstable against one.", "The hull is built from a list of measured and predicted phases of these elements, in the same method. Most of those were relaxed by a learned potential and then loosely by DFT, which in a few left the potential's cell as it was.", "In our tests the cohesive energies of 22 transition metals missed by 0.4 eV per atom on average, and a compound carries its elements' errors in proportion.", "The states at the Fermi level are averaged over about 0.1 eV.", "A label such as Fe1 counts that element's sites, in the structure's order.", "The formation energy is relative to ferromagnetic bcc Fe, ferromagnetic fcc Co (lower in r²SCAN than its usual form) and fcc Rh.", "r²SCAN puts the magnetic metals Cr, Fe and Co too low in energy beside many of their compounds, so one that has been made can seem unstable, most of all where that element is among its competing phases. In our tests, the formation energies of CoSb, Co₂P, Zr₂Co, HfCo₂, FeGe, FeSi and Cr₃Si lay about 0.1 to 0.2 eV per atom above measured ones, but those of Pt's alloys with Cr or Fe (CrPt₃, FePt, FePt₃ and Fe₃Pt) lay about as far below.", "The calculation leaves out spin–orbit coupling, which is strong on Rh, and can change or remove the moments, and with them the order and any gap.", "r²SCAN can give a metal moments that are too large, or that the real one lacks, and can choose the wrong order."], "values": {"formation_energy_eV_per_atom": -0.133, "energy_above_hull_meV_per_atom": 14, "cohesive_energy_eV_per_atom": 4.9, "band_gap_eV": 0.0, "states_at_fermi_level_per_eV_per_atom": 0.31, "unenhanced_sommerfeld_coefficient_mJ_per_K2_per_mol_of_atoms": 0.73, "density_g_per_cm3": 8.55, "volume_Å3_per_atom": 12.06, "magnetic_order": "ferromagnetic", "kind_of_order_is_decided_in_this_method": true, "net_moment_μB_per_formula_unit": 19.38, "dimensions_of_bonding": 3, "is_polar": false, "nearest_neighbours_Å": {"Fe–Co": 2.47, "Fe–Fe": 2.48, "Fe–Rh": 2.5}, "neighbours": {"Fe1": "10 Fe (4 at 2.50, 2 at 2.88 and 4 at 2.89 Å), 2 Co at 2.50 Å and 2 Rh at 2.50 Å", "Fe2": "2 Co at 2.47 Å, 9 Fe at 2.48 to 2.89 Å and 2 Rh at 2.53 Å", "Fe3": "10 Fe (8 at 2.48 to 2.53 and 2 at 2.88 Å), 2 Rh at 2.89 Å and 2 Co at 2.90 Å", "Co": "12 Fe (4 at 2.47, 4 at 2.50 and 4 at 2.90 Å) and 2 Rh at 2.88 Å", "Rh": "12 Fe (4 at 2.50, 4 at 2.53 and 4 at 2.89 Å) and 2 Co at 2.88 Å"}, "lowest_mixture_of_other_formulas": [{"formula": "Fe3Rh", "space_group": "P4/mmm", "share_of_atoms": 0.5, "formation_energy_eV_per_atom": -0.165, "structure_is_from": "Alexandria"}, {"formula": "Fe5Co2", "space_group": "R-3m", "share_of_atoms": 0.292, "formation_energy_eV_per_atom": -0.146, "structure_is_from": "Alexandria"}, {"formula": "Fe4Co", "space_group": "I4/mmm", "share_of_atoms": 0.208, "formation_energy_eV_per_atom": -0.109, "structure_is_from": "Alexandria"}], "energy_above_that_mixture_meV_per_atom": 14}, "structure": {"cell": {"a": 5.765, "b": 8.195, "c": 4.085}, "sites": [["Fe", "4e", 0.25, 0.25, 0], ["Fe", "4h", 0.2398, 0, 0.5], ["Fe", "4j", 0, 0.2509, 0.5], ["Co", "2a", 0, 0, 0], ["Rh", "2b", 0.5, 0, 0]], "relaxed_in": "r²SCAN", "before_relaxation": {"source": "a calculated one from the Alexandria database", "space_group": "Cmmm", "cell": {"a": 5.789, "b": 8.232, "c": 4.096}, "sites": [["Fe", "4e", 0.25, 0.25, 0], ["Fe", "4h", 0.2392, 0, 0.5], ["Fe", "4j", 0, 0.2509, 0.5], ["Co", "2a", 0, 0, 0], ["Rh", "2b", 0.5, 0, 0]]}}, "notes_on_the_results": {"notes": ["Another structure of this formula, one from OQMD in space group P4/mmm, lies 9 meV per atom above the crystal."]}, "run_times": {"relaxation_and_ground_state": ["The learned potential PET-OMat, first guess at the structure, which DFT may not use (8 atoms): 10 s on 4 vCPUs (AMD EPYC).", "r²SCAN single point, 13 runs (8 atoms): from 7 s (90 k-points, spin-polarised) to 37 s (360 k-points, spin-polarised, light settings) on 4 vCPUs (AMD EPYC), summing to 4.1 min.", "r²SCAN single point, 15 runs (spin-polarised): from 10 s (16 atoms, 180 k-points, light settings) to 37 s (16 atoms, 500 k-points) on 16 vCPUs (AMD EPYC), summing to 4.5 min.", "r²SCAN relaxation, 5 runs (spin-polarised): from 14 s (8 atoms, 420 k-points, 5 steps) to 41 s (8 atoms, 420 k-points, 15 steps) on 16 vCPUs (AMD EPYC), summing to 2.1 min.", "r²SCAN single point with band energies (8 atoms, 864 k-points, bands at 352 k-points, spin-polarised): 22 s on 16 vCPUs (AMD EPYC).", "Together these used 2.1 vCPU-hours."]}}